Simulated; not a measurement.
{"material": "amorphous Hf₅₁Si₂₄Y₁₉La₆ oxide", "nominal_atomic_percent": {"Hf": 17.74, "La": 2.09, "O": 65.22, "Si": 8.35, "Y": 6.61}, "how_its_cells_were_made": "The learned potential PET-MAD-S 1.6 cooled 6 melts of about 100 atoms (starting temperature 4100 to 4500 K) at 90 to 98 K/ps, with its pressure corrected to DFT's, to 45% of their starting temperature, and then to 300 K in a few ps. VASP, in r²SCAN+rVV10 without spin, then relaxed each glass's atoms and volume at 0 K. Springs kept the hot anions from pairing. So fast a quench leaves more disorder than a real glass has, and the composition may really crystallise or unmix.", "cells": 6, "density": {"method": "The volume that VASP's r²SCAN+rVV10 gave after the learned potential's quench.", "known_error": "It was 4% from the measured density (root mean square) in 45 oxide glasses and dense films.", "g_per_cm3": 6.85}, "thermal_conductivity": {"method": "Calculated by the harmonic theory of Allen and Feldman, in r²SCAN+rVV10 without spin, by our plane-wave PAW DFT code. That relaxed each cell's atoms again at its volume, to 0.003 eV/Å, and found its force constants by perturbation theory, at 500 eV and Γ. They were interpolated to 4×4×4 wavevectors, with the long-ranged forces of the Born charges. A mode's diffusivity sums its couplings to the others by the heat flux, and we gave that sum's delta function a Gaussian's standard deviation of 1.1 to 1.2 meV, which is four spacings of the lower half of the modes. The modes have Bose–Einstein statistics, and the structure is frozen at every temperature. Anharmonicity, the long free paths of sound waves, any electrons' heat and a film's interfaces are left out.", "known_error": "It usually reads low, and it failed its check on films. For about 55 bulk oxide glasses at room temperature, it gave a median 0.8 of the measured value, and 0.65 to 1.1 for eight in ten. About a quarter of those were measured as diffusivities, which we multiplied by our own heat capacities. For 19 oxide and nitride films the median was 0.8 too, but that range was 0.5 to 1.6, and it predicted the changes between one laboratory's films no better than assuming none. In–Zn and In–Ga–Zn oxides read 0.45 to 0.75, and no oxide of Hf or Zr could be checked. Other temperatures are nearly unchecked, and the cold values can be much lower still, as Si₃N₄'s was at 100 K.", "numerical_tests": "In tests on three to fourteen oxide cells each, other k-points, a higher cutoff or HSE06 moved the value at 300 K by under 2%. Twice the atoms moved Al₂O₃'s by 2%, and SiO₂'s by −1 ± 8%. VASP's force constants, with our own sum, agreed within 3% in two cells.", "cautions": ["Some of these results are doubtful; see the notes after them."], "at_300_k_w_per_m_k": 0.729, "its_standard_error_over_the_cells": 0.01, "by_cell_at_300_k_w_per_m_k": {"1": 0.758, "2": 0.716, "3": 0.697, "4": 0.768, "5": 0.704, "6": 0.734}, "thermal_diffusivity_at_300_k_mm2_per_s": 0.312, "by_temperature_w_per_m_k": {"100 K": 0.375, "150 K": 0.51, "200 K": 0.608, "250 K": 0.679, "300 K": 0.729, "400 K": 0.793, "500 K": 0.83, "600 K": 0.852}, "notes_on_the_results": {"cautions": ["In cells 1 and 6, some interpolated modes away from Γ are imaginary, and are left out."]}}, "minimum_thermal_conductivity": {"method": "Cahill and Pohl's formula, for comparison, with the speeds of sound from Voigt's averages of VASP's r²SCAN+rVV10 elastic constants. For those a learned potential proposed how the ions follow a strain.", "known_error": "For about 75 oxides and nitrides, the value at 300 K was a median 1.0 times the measured one, and 0.7 to 1.6 for eight in ten. Such cells' Young's moduli average about a fifth under the measured ones, so the speeds are probably a tenth low.", "longitudinal_and_transverse_speeds_km_per_s": [4.86, 2.56], "at_300_k_w_per_m_k": 0.91, "at_high_temperature_w_per_m_k": 1.0}, "thermodynamics": {"method": "Our harmonic sums over the same r²SCAN+rVV10 modes of our DFT code, at constant volume.", "known_error": "They weren't checked against measurements. They leave out anharmonicity, expansion, the glass transition and the configurational entropy.", "heat_capacity_j_per_g_k": {"100 K": 0.143, "150 K": 0.213, "200 K": 0.268, "250 K": 0.309, "300 K": 0.341, "400 K": 0.383, "500 K": 0.408, "600 K": 0.424}, "vibrational_entropy_at_300_k_j_per_k_and_mole_of_atoms": 19.3, "zero_point_energy_mev_per_atom": 74.2}, "vibrations": {"method": "Our sums over the same harmonic r²SCAN+rVV10 modes and Allen–Feldman diffusivities of our DFT code, with the cells pooled. A participation ratio is 1 where all atoms share a mode's energy equally.", "known_error": "They weren't checked against measurements. In four cells of various glasses, VASP's wavenumbers agreed within about 5 cm⁻¹ (root mean square). So small a cell describes the lowest band poorly, and overstates a localised mode's participation ratio.", "columns": ["per cent of the modes", "their mean diffusivity in mm²/s", "per cent of the conductivity at 300 K", "their mean participation ratio at Γ", "per cent of the infrared intensity at Γ, by the Born charges of every cell"], "by_wavenumber_per_cm": {"0 to 100": [9.2, 0.549, 22.1, 0.22, 0.9], "100 to 200": [18.1, 0.359, 27.4, 0.3, 4.9], "200 to 300": [15.6, 0.258, 15.7, 0.37, 14.9], "300 to 400": [13.5, 0.254, 12.0, 0.34, 19.4], "400 to 500": [12.6, 0.269, 10.3, 0.32, 16.9], "500 to 600": [11.0, 0.266, 7.5, 0.3, 11.5], "600 to 700": [5.9, 0.263, 3.3, 0.21, 5.9], "700 to 800": [3.7, 0.102, 0.6, 0.1, 3.7], "800 to 900": [4.0, 0.091, 0.4, 0.09, 6.9], "900 to 1000": [4.0, 0.109, 0.4, 0.09, 8.7], "1000 to 1100": [2.1, 0.149, 0.2, 0.07, 5.2], "1100 to 1200": [0.3, 0.055, 0.0, 0.02, 1.1]}}, "dielectric_response": {"method": "Perturbation theory in r²SCAN+rVV10 by our DFT code, on a shifted 2×2×2 mesh, with the ions' part from the harmonic modes at Γ. One soft mode can dominate that part in a cell, so these are medians over every cell.", "known_error": "These weren't themselves checked against measurements. In 356 oxide cells both constants were a median 2% above those of a method in VASP, whose static constant erred by about 25% against measured oxides. That one was 1.6 to 1.8 times too high for five of nine films with much La or Zr, and only 0.4 to 0.6 of the four highest measured constants, those of Nb₂O₅, SrTa₂O₆, LaLuO₃ and a bismuth borate.", "electronic_dielectric_constant": 3.78, "static_dielectric_constant": 16.2, "mean_born_charges_e": {"Hf": 4.81, "La": 4.17, "O": -2.27, "Si": 3.38, "Y": 3.84}}, "run_times": ["r²SCAN+rVV10 relaxation, perturbation theory with a field and Allen–Feldman sums in our DFT code, 6 runs (98 to 101 atoms): 745 to 798 s each on 16 vCPUs (AMD EPYC)."]}